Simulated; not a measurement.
{"formula": "MnCo5Al4", "space_group": "P4/mmm", "property": "orbital make-up of the electronic states", "method": {"name": "r²SCAN, with Löwdin's projections of the states", "program": "our DFT code", "known_error": "In our tests on 61 crystals, our DFT code and VASP agreed within 0.05 eV on a centre and 1 point on a share nine times in ten, but another choice of orbitals often changes a share by 10 to 60% of itself, and typically moves a centre by 0.1 eV, or by 0.3 for an early metal's d and 0.7 for a metal's p."}, "notes": ["Our DFT code projects the states on free atoms' orbitals, made orthogonal by Löwdin's method, and our own script averages over energy, so counts and shares are approximate.", "A shell's centre is the mean energy of the middle 80% of its filled states, over all its element's atoms, and its marks are the means around their 10% and 90% points. Its count includes its share of the bonds, so a formally empty shell has one too.", "Energies are from the Fermi level, and states are counted down to −12 eV, or −17 for Al 3p. A shell may have gaps between its marks, so its centre is a mean and needn't be a level. Weight in a distant band can pull a mark far out, and the centre too.", "Densities of states are of both spins, and are converged to about 5%, except beside narrow peaks and in dips. Those at the Fermi level are averaged over about 0.1 eV, so beside a steep edge they take in its tail.", "The rest of the states lies in shells that aren't named, such as most elements' outer s, or in no orbital, as between the atoms. Most metals' empty p shells aren't projected on, so their neighbours' counts and shares take in part of that weight.", "The remaining notes are on the crystal's structure and ground state.", "r²SCAN puts the magnetic metals Cr, Fe and Co too low in energy beside many of their compounds, so one that has been made can seem unstable, most of all where that element is among its competing phases.", "r²SCAN can give a metal moments that are too large, or that the real one lacks, and can choose the wrong order."], "caution": "The crystal's structure or ground state is in some doubt; see the notes after the results.", "values": {"filled_shells": {"Mn 3d": {"electrons_per_atom": 5.7, "centre_eV": -2.11, "lower_mark_eV": -4.2, "upper_mark_eV": -0.6}, "Co 3d": {"electrons_per_atom": 8.0, "centre_eV": -1.87, "lower_mark_eV": -3.8, "upper_mark_eV": -0.8}, "Al 3p": {"electrons_per_atom": 2.4, "centre_eV": -4.25, "lower_mark_eV": -8.1, "upper_mark_eV": -1.4}}, "states_at_the_fermi_level_per_eV_per_atom": 0.26, "mean_states_per_eV_per_atom_in_ranges_from_the_fermi_level": {"−1.5 to 0 eV": 1.4, "−0.3 to 0 eV": 0.36, "0 to 0.3 eV": 0.3, "0 to 1.5 eV": 0.38}, "shares_at_the_fermi_level_percent": {"Co 3d": 59, "Mn 3d": 15, "Al 3p": 14, "the rest": 12}, "states_at_the_fermi_level_per_eV_per_atom_of_its_element": {"Mn 3d": 0.4, "Co 3d": 0.31, "Al 3p": 0.089}}, "structure": {"cell": {"a": 2.844, "c": 14.126}, "sites": [["Mn", "1a", 0, 0, 0], ["Co", "1d", 0.5, 0.5, 0.5], ["Co", "2h", 0.5, 0.5, 0.1012], ["Co", "2h", 0.5, 0.5, 0.3014], ["Al", "2g", 0, 0, 0.1986], ["Al", "2g", 0, 0, 0.4001]], "relaxed_in": "r²SCAN", "starting_structure": "a calculated one from the Alexandria database"}, "ground_state": {"method": "r²SCAN", "program": "our DFT code", "energy_above_hull_meV_per_atom": 16, "magnetic_order": "ferrimagnetic", "kind_of_order_is_decided_in_this_method": false}, "notes_on_the_results": {"notes": ["Within 1.5 eV of the Fermi level the density of states, per eV and atom and averaged over about 0.1 eV, is highest (2.41) at −1.45 eV. It stays above half of that from −2.03 to −0.73 eV. Within 1.5 eV of the Fermi level it is lowest (0.26) at the upper end of that range.", "The remaining notes are on the crystal's structure and ground state.", "The magnetic order is undecided, since the lowest states are too close to rank with confidence."]}, "run_times": {"this_property": ["Our DFT code, r²SCAN single point with density of states (10 atoms, 432 k-points, 2,645-point k-mesh for the density of states, spin-polarised): 36 s on 16 vCPUs (AMD EPYC)."]}}